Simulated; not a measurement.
{"material": "amorphous SiO₂/largely crystalline HfO₂ with an oxide layer of 50% Hg and 50% Zr", "family": "dipole layers between amorphous silica and largely crystalline hafnia", "design": {"dopant": "Zr", "codopant": "Hg", "share": 50}, "added_cations_1e14_per_cm2": {"Hg": 3.63, "Zr": 3.63}, "method": "Learned potentials made this structure. NEP89 quenched the two films, and PET-MAD relaxed them, and then, with every mass set to 25 u, melted the middle of the stack at 5000 K, held it at 3200 K for 4.5 ps, cooled it to 1400 K in 9 ps and then to 100 K, and relaxed it. r²SCAN at 500 eV (PAW, Γ point, dipole correction) then relaxed it for up to 12 steps, towards 0.12 eV/Å. Atoms tagged 0 stayed where the potentials put them, and those tagged 2 moved as one body. The undoped stacks' and crystalline oxides' values were calculated beforehand in the DFT code, with the same PAW files. A threshold shift is the vacuum step of a blank, which is the same stack with a layer of HfO₂, less this stack's.", "check_against_measurements": "This method missed its check: for six elements, differences between mean shifts were 0.32 V off, where 0.25 was allowed and predicting no change gives 0.44. That supports a large change's direction, and not its size. The other quantities are unchecked. No measured shift was compared for Hg. No measured shift was compared for Zr.", "limits": "There is no silicon channel, gate metal or fixed charge, and the layer was put at the interface by hand. The potentials have no explicit long-range electrostatics. PET-MAD's energies favour large dipoles more than r²SCAN's do, so it probably exaggerates differences between layers. The slab's free faces can set its gap. The melt's height is fixed by an assumed volume for each oxide, which the added thickness mostly repeats.", "note": "This is one small glass. Its step scatters from glass to glass by 0.6 to 1.2 V, depending on the layer, so only the mean of many is a prediction. A state's shares are as the DFT code divides it among the atoms, and another division would give other shares.", "zero_of_the_shifts": "The blank only adds HfO₂ to HfO₂, which should shift nothing, yet its vacuum step lies 0.26 ± 0.05 V from that of the stack with no layer, for an unknown cause. So the zero of these shifts is unsure by about that much, and those from the blank were mostly more negative than the measured ones.", "r2SCAN": {"vacuum_step_hafnia_less_silica_eV": -0.555, "slab_gap_eV": 2.212, "highest_filled_state_shares": {"O": 0.95, "Si": 0.0, "Hf": 0.05, "Hg": 0.0, "Zr": 0.0}, "lowest_empty_state_shares": {"O": 0.48, "Si": 0.02, "Hf": 0.01, "Hg": 0.44, "Zr": 0.05}, "threshold_shift_V": -1.274, "largest_force_left_eV_per_angstrom": 0.279, "dopants": {"Hg": {"effective_coordination_number": 2.17, "oxygen_bond_angstrom": 2.051, "share_of_its_oxygens_on_Si": 0.29, "share_of_its_oxygens_on_Hf": 0.29}, "Zr": {"effective_coordination_number": 4.9, "oxygen_bond_angstrom": 2.068, "share_of_its_oxygens_on_Si": 0.16, "share_of_its_oxygens_on_Hf": 0.58}}, "Si_O_Si_bridges": 45, "oxygens_on_one_Si": 6, "O_O_bonds": 0}, "structure_from_the_learned_potentials": {"cell_angstrom": [10.5, 10.5, 29.0], "elements": "O O Si O O Si O O O O Si Si O Si O O Si Si Si O Si O O O Si Si O O O O Si Si O O O O Si O O O O O Si O Si Si O Si O O O O Si O O O O O O O O Si O Si Si Si O O Si O O O O O Hf O O O O O O Hf Hf Hf Hf O Hf Hf O O O O O O O Hf O Hf O O O O O O Hf O Hf Hf O O Hf O Hf O O O O O Hf Hf Hf O O Hf O O O Hf O O O Hf Hf O O Hf O O O O Hf Hf O O Hg Hg Hg O O Zr Hg Zr O O O O O O O Zr O O O Zr", "tags": "10011100110111100111001010010100011010000001010000110001011001111111010121122121211112211111222221211221122211222122111111112222111221221211222211111111111111111111", "positions_angstrom": [[7.264, 5.881, 11.025], [4.109, 6.675, 7.382], [1.584, 4.051, 7.905], [9.38, 9.678, 11.906], [4.591, 5.817, 11.101], [0.873, 4.558, 10.928], [2.352, 7.379, 5.628], [8.678, 5.124, 7.522], [3.864, 2.097, 10.036], [8.721, 3.452, 9.617], [1.629, 8.667, 6.349], [8.763, 6.381, 11.419], [1.645, 10.246, 12.919], [1.355, 9.265, 9.336], [6.757, 9.986, 12.204], [1.655, 8.47, 7.975], [7.398, 9.168, 8.438], [2.879, 9.716, 13.818], [8.056, 10.428, 11.303], [1.962, 5.25, 11.94], [3.836, 0.393, 6.207], [2.869, 3.189, 7.437], [4.239, 9.484, 12.851], [0.127, 3.354, 7.741], [3.567, 5.197, 12.233], [7.943, 5.652, 6.158], [7.91, 9.407, 5.338], [10.314, 9.814, 9.416], [6.96, 10.434, 7.518], [1.122, 8.29, 10.668], [5.672, 6.67, 7.801], [6.789, 10.482, 5.897], [5.194, 10.15, 5.657], [2.345, 10.473, 9.64], [1.199, 5.947, 16.364], [5.534, 3.272, 6.563], [10.053, 8.805, 10.699], [0.074, 8.82, 5.861], [6.182, 8.06, 8.497], [6.534, 6.389, 6.47], [7.602, 4.289, 5.286], [2.514, 9.981, 5.955], [3.943, 3.288, 6.207], [4.833, 10.207, 10.3], [9.007, 8.393, 6.064], [5.2, 10.372, 11.88], [3.984, 0.674, 7.812], [2.973, 6.073, 6.376], [8.116, 2.613, 7.188], [3.692, 1.853, 5.453], [0.19, 3.089, 11.308], [1.64, 4.407, 9.511], [9.042, 3.619, 8.036], [3.614, 4.779, 5.553], [7.008, 1.477, 5.252], [3.834, 3.6, 12.262], [8.846, 6.849, 5.511], [10.054, 5.489, 10.998], [8.85, 6.892, 12.959], [8.65, 8.45, 7.662], [5.913, 5.393, 8.77], [3.792, 0.612, 9.399], [8.44, 1.477, 11.308], [9.031, 2.984, 11.15], [4.714, 2.69, 11.284], [5.952, 5.194, 10.388], [8.991, 7.641, 10.42], [5.918, 3.592, 10.685], [7.038, 2.917, 6.022], [7.682, 9.87, 9.848], [1.665, 5.462, 7.127], [3.018, 3.467, 14.989], [0.508, 5.946, 23.741], [6.759, 9.444, 19.934], [5.376, 2.471, 18.348], [8.148, 7.687, 21.732], [5.428, 0.692, 21.927], [3.935, 4.083, 17.991], [8.193, 2.435, 23.687], [3.964, 9.707, 20.026], [0.503, 2.446, 23.746], [5.325, 5.824, 18.473], [2.786, 4.225, 19.667], [2.63, 7.524, 16.449], [3.099, 1.804, 16.144], [0.501, 9.449, 23.747], [6.9, 4.186, 23.314], [7.789, 7.665, 19.667], [9.292, 9.368, 19.883], [5.047, 2.528, 16.273], [9.095, 0.693, 17.913], [8.326, 3.806, 12.347], [8.148, 4.184, 21.729], [8.192, 9.432, 23.693], [5.427, 4.192, 21.924], [1.65, 7.697, 23.318], [0.178, 0.694, 21.93], [2.66, 0.782, 19.659], [2.898, 7.703, 21.731], [4.111, 2.423, 20.074], [6.527, 4.236, 17.964], [8.148, 0.684, 21.734], [5.427, 7.695, 21.926], [9.327, 2.349, 20.068], [7.867, 0.644, 19.602], [0.176, 7.696, 21.931], [4.312, 2.442, 22.213], [6.899, 7.687, 23.317], [3.266, 0.361, 14.885], [3.746, 1.026, 17.962], [1.648, 0.696, 23.321], [8.197, 5.931, 23.687], [9.564, 2.441, 22.216], [1.025, 0.182, 18.683], [5.751, 2.44, 23.741], [2.944, 9.448, 23.692], [10.158, 2.962, 14.221], [9.575, 4.055, 18.067], [8.061, 4.17, 19.568], [10.139, 9.305, 17.904], [0.015, 2.143, 18.31], [6.281, 4.593, 14.485], [8.782, 5.544, 15.45], [5.176, 9.504, 18.488], [2.899, 4.195, 21.728], [2.949, 5.947, 23.682], [2.946, 2.45, 23.69], [9.566, 5.941, 22.215], [1.432, 5.511, 19.211], [1.558, 2.574, 19.566], [4.141, 5.78, 20.039], [9.562, 9.444, 22.219], [6.897, 0.687, 23.318], [6.842, 5.843, 19.869], [5.755, 5.94, 23.738], [4.316, 5.943, 22.21], [9.328, 5.926, 20.012], [0.178, 4.191, 21.93], [6.862, 2.464, 19.764], [1.138, 7.969, 17.805], [1.653, 4.194, 23.316], [4.311, 9.444, 22.217], [5.75, 9.44, 23.745], [2.898, 0.701, 21.735], [0.779, 4.362, 15.189], [7.239, 0.022, 14.982], [0.644, 1.349, 13.565], [7.639, 1.957, 14.915], [5.168, 1.453, 12.219], [8.773, 7.417, 14.914], [5.382, 7.3, 14.099], [8.107, 3.754, 14.349], [4.284, 6.214, 16.553], [9.734, 8.881, 15.859], [6.943, 8.427, 14.908], [6.334, 0.627, 18.075], [1.227, 2.196, 16.72], [2.619, 8.329, 14.621], [3.832, 8.834, 17.211], [4.64, 4.412, 15.552], [6.112, 7.684, 18.272], [8.972, 7.54, 17.996], [3.929, 5.855, 13.691], [10.451, 6.008, 18.113]]}, "structure_after_r2SCAN": {"cell_angstrom": [10.5, 10.5, 29.0], "elements": "O O Si O O Si O O O O Si Si O Si O O Si Si Si O Si O O O Si Si O O O O Si Si O O O O Si O O O O O Si O Si Si O Si O O O O Si O O O O O O O O Si O Si Si Si O O Si O O O O O Hf O O O O O O Hf Hf Hf Hf O Hf Hf O O O O O O O Hf O Hf O O O O O O Hf O Hf Hf O O Hf O Hf O O O O O Hf Hf Hf O O Hf O O O Hf O O O Hf Hf O O Hf O O O O Hf Hf O O Hg Hg Hg O O Zr Hg Zr O O O O O O O Zr O O O Zr", "tags": "10011100110111100111001010010100011010000001010000110001011001111111010121122121211112211111222221211221122211222122111111112222111221221211222211111111111111111111", "positions_angstrom": [[7.246, 5.786, 11.029], [4.109, 6.675, 7.382], [1.584, 4.051, 7.905], [9.422, 9.583, 11.922], [4.574, 5.75, 11.041], [0.9, 4.54, 10.905], [2.352, 7.379, 5.628], [8.678, 5.124, 7.522], [3.825, 2.013, 10.007], [8.723, 3.422, 9.608], [1.629, 8.667, 6.349], [8.739, 6.259, 11.465], [1.674, 9.85, 12.577], [1.393, 9.16, 9.388], [6.827, 9.967, 12.18], [1.655, 8.47, 7.975], [7.398, 9.168, 8.438], [2.91, 9.337, 13.473], [8.136, 10.378, 11.298], [1.975, 5.215, 11.948], [3.836, 0.393, 6.207], [2.869, 3.189, 7.437], [4.317, 9.239, 12.568], [0.127, 3.354, 7.741], [3.587, 5.115, 12.181], [7.943, 5.652, 6.158], [7.91, 9.407, 5.338], [10.375, 9.757, 9.498], [6.96, 10.434, 7.518], [1.108, 8.072, 10.608], [5.672, 6.67, 7.801], [6.789, 10.482, 5.897], [5.194, 10.15, 5.657], [2.461, 10.285, 9.72], [1.387, 5.548, 15.791], [5.534, 3.272, 6.563], [10.072, 8.675, 10.722], [0.074, 8.82, 5.861], [6.182, 8.06, 8.497], [6.534, 6.389, 6.47], [7.602, 4.289, 5.286], [2.514, 9.981, 5.955], [3.943, 3.288, 6.207], [5.002, 10.196, 10.176], [9.007, 8.393, 6.064], [5.278, 10.277, 11.781], [3.984, 0.674, 7.812], [2.973, 6.073, 6.376], [8.116, 2.613, 7.188], [3.692, 1.853, 5.453], [0.26, 3.049, 11.22], [1.683, 4.431, 9.494], [9.042, 3.619, 8.036], [3.614, 4.779, 5.553], [7.008, 1.477, 5.252], [3.801, 3.516, 12.16], [8.846, 6.849, 5.511], [10.067, 5.443, 10.984], [8.802, 6.686, 13.024], [8.65, 8.45, 7.662], [5.913, 5.393, 8.77], [3.836, 0.527, 9.388], [8.553, 1.417, 11.29], [9.101, 2.94, 11.128], [4.702, 2.595, 11.23], [5.944, 5.119, 10.371], [8.95, 7.558, 10.492], [5.906, 3.508, 10.638], [7.038, 2.917, 6.022], [7.76, 9.839, 9.835], [1.665, 5.462, 7.127], [3.146, 3.126, 14.673], [0.695, 5.458, 23.273], [6.963, 8.972, 19.455], [5.564, 1.989, 17.887], [8.335, 7.2, 21.264], [5.614, 0.204, 21.459], [4.122, 3.588, 17.535], [8.379, 1.948, 23.218], [4.165, 9.216, 19.541], [0.689, 1.959, 23.278], [5.495, 5.362, 18.103], [2.931, 3.735, 19.198], [2.763, 7.097, 16.046], [3.225, 1.43, 15.771], [0.688, 8.961, 23.279], [7.087, 3.699, 22.846], [7.981, 7.188, 19.192], [9.498, 8.855, 19.45], [5.208, 2.091, 15.82], [9.29, 0.225, 17.505], [8.412, 3.768, 12.321], [8.335, 3.697, 21.26], [8.379, 8.945, 23.224], [5.614, 3.704, 21.456], [1.837, 7.21, 22.85], [0.364, 0.206, 21.462], [2.876, 0.31, 19.216], [3.085, 7.216, 21.263], [4.299, 1.953, 19.606], [6.692, 3.785, 17.551], [8.335, 0.196, 21.266], [5.614, 7.207, 21.458], [9.494, 1.878, 19.63], [8.046, 0.173, 19.155], [0.362, 7.209, 21.463], [4.499, 1.955, 21.745], [7.085, 7.2, 22.848], [3.255, -0.022, 14.547], [3.939, 0.569, 17.516], [1.835, 0.209, 22.853], [8.384, 5.444, 23.219], [9.75, 1.954, 21.747], [1.251, -0.282, 18.227], [5.938, 1.952, 23.273], [3.13, 8.961, 23.223], [10.196, 2.526, 13.912], [9.65, 3.509, 17.597], [8.216, 3.694, 19.12], [10.386, 8.876, 17.543], [0.189, 1.698, 17.896], [6.512, 4.451, 14.4], [9.14, 5.251, 15.498], [5.365, 9.023, 18.0], [3.086, 3.707, 21.26], [3.136, 5.459, 23.214], [3.133, 1.962, 23.221], [9.752, 5.453, 21.746], [1.528, 4.81, 18.461], [1.733, 2.064, 19.169], [4.244, 5.309, 19.593], [9.748, 8.956, 21.75], [7.084, 0.199, 22.85], [7.013, 5.382, 19.482], [5.942, 5.453, 23.27], [4.502, 5.456, 21.741], [9.504, 5.494, 19.434], [0.364, 3.704, 21.462], [7.036, 1.97, 19.303], [1.301, 7.454, 17.414], [1.84, 3.707, 22.848], [4.498, 8.956, 21.748], [5.937, 8.952, 23.276], [3.085, 0.213, 21.266], [0.962, 3.945, 14.626], [7.358, -0.128, 15.001], [0.655, 0.903, 13.291], [7.816, 1.799, 14.925], [5.134, 1.348, 12.171], [8.829, 7.202, 15.008], [5.502, 7.12, 14.146], [8.303, 3.573, 14.352], [4.392, 5.805, 16.304], [10.01, 8.658, 15.496], [7.031, 8.274, 14.948], [6.533, 0.149, 17.577], [1.356, 1.826, 16.303], [2.674, 7.934, 14.226], [4.049, 8.439, 16.661], [4.774, 4.034, 15.282], [6.292, 7.195, 17.835], [9.066, 7.149, 17.388], [4.087, 5.643, 13.641], [10.504, 5.47, 17.447]]}, "run_times": ["melt and quench of 2 cells with the learned potential PET-MAD, 64 runs (164 atoms): 2,432 to 6,068 s each on 4 vCPUs (AMD EPYC, Intel Xeon).", "r²SCAN relaxation, 117 runs (164 atoms): 139 to 2,108 s each on 16 vCPUs (AMD EPYC, Intel Xeon).", "HSE06 single point, 2 runs (164 atoms): 415 to 482 s each on 16 vCPUs (AMD EPYC)."]}